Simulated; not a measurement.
{"formula": "Ca4MnF10", "space_group": "R-3m", "property": "infrared spectrum", "method": {"name": "r²SCAN+U (U = 1.7 eV on Mn), from the harmonic vibrations at Γ and the Born charges, with those charges from Berry phases, and with the electronic permittivity in HSE06", "program": "dft", "known_error": "In our tests of r²SCAN on 200 measured infrared and Raman lines of 41 crystals, half of the frequencies were within 1.6% and nine in ten within 7%, soft ones worst, but no intensity was compared with a measurement; none of those tests was on a magnet."}, "notes": ["In our tests HSE06's electronic permittivity was 5% below the measured one in MnO, and 7 to 25% below PBEsol+U's in four oxides.", "By symmetry, the optical modes are 7A1g + 7Eg, seen in Raman spectra alone; and 7A2u + 7Eu, seen in infrared spectra alone.", "Only a few kinds of bond are examined in naming a mode's motion, so it may also stretch others.", "The magnetic order has less symmetry than the atoms, and the modes are averaged over its domains, so any splitting that it causes is left out.", "The lines are at their harmonic, transverse frequencies. Stability away from Γ wasn't calculated. Intensities are areas, averaged over directions and for a mole of the formula as it's written. A relative one has the largest as 100, and is null where symmetry forbids the line. Brackets give the direction of the field that is absorbed. Only the main shares of the kinetic energy are given.", "The remaining notes are on the crystal's structure and ground state.", "In our tests on five chlorides and bromides, the gap in r²SCAN with a U was up to 1.5 eV too narrow. We have tested no fluoride, whose gap may be several eV too narrow.", "r²SCAN+U can choose the wrong magnetic order, or give one to a crystal that really has none."], "structure": {"cell": {"a": 3.817, "c": 46.475}, "sites": [["Ca", "6c", 0, 0, 0.2007], ["Ca", "6c", 0, 0, 0.3978], ["Mn", "3a", 0, 0, 0], ["F", "6c", 0, 0, 0.0472], ["F", "6c", 0, 0, 0.1498], ["F", "6c", 0, 0, 0.2517], ["F", "6c", 0, 0, 0.3479], ["F", "6c", 0, 0, 0.4488]], "relaxed_in": "r²SCAN+U (U = 1.7 eV on Mn)", "starting_structure": "a calculated one from the Alexandria database"}, "values": {"infrared_active_lines": 14, "strongest_line_cm-1": 273, "its_intensity_km_per_mol": 1726, "total_intensity_km_per_mol": 4078, "highest_polar_longitudinal_frequency_cm-1": 480, "lines": [{"frequency_cm-1": 75, "symmetry": "Eu (⊥ c)", "relative_intensity": 0, "raman_active": false, "kinetic_energy": "Mn 46%, F 29%, Ca 25%"}, {"frequency_cm-1": 83, "symmetry": "Eg", "relative_intensity": null, "raman_active": true, "kinetic_energy": "Ca 57%, F 43%"}, {"frequency_cm-1": 116, "symmetry": "Eu (⊥ c)", "relative_intensity": 7, "raman_active": false, "kinetic_energy": "Ca 39%, Mn 35%, F 26%"}, {"frequency_cm-1": 131, "symmetry": "A2u (∥ c)", "relative_intensity": 0, "raman_active": false, "kinetic_energy": "F 44%, Ca 31%, Mn 25%"}, {"frequency_cm-1": 138, "symmetry": "Eg", "relative_intensity": null, "raman_active": true, "kinetic_energy": "Ca 71%, F 29%"}, {"frequency_cm-1": 138, "symmetry": "A1g", "relative_intensity": null, "raman_active": true, "kinetic_energy": "Ca 52%, F 48%"}, {"frequency_cm-1": 181, "symmetry": "Eu (⊥ c)", "relative_intensity": 34, "raman_active": false, "kinetic_energy": "F 78%, Ca 17%", "motion": "stretches Mn–F"}, {"frequency_cm-1": 239, "symmetry": "A1g", "relative_intensity": null, "raman_active": true, "kinetic_energy": "Ca 52%, F 48%", "motion": "stretches Ca–F"}, {"frequency_cm-1": 241, "symmetry": "A2u (∥ c)", "relative_intensity": 14, "raman_active": false, "kinetic_energy": "F 43%, Mn 33%, Ca 24%"}, {"frequency_cm-1": 263, "symmetry": "A2u (∥ c)", "relative_intensity": 65, "raman_active": false, "kinetic_energy": "F 51%, Ca 49%", "motion": "stretches Ca–F"}, {"frequency_cm-1": 267, "symmetry": "Eg", "relative_intensity": null, "raman_active": true, "kinetic_energy": "F 81%, Ca 19%"}, {"frequency_cm-1": 273, "symmetry": "Eu (⊥ c)", "relative_intensity": 100, "raman_active": false, "kinetic_energy": "F 54%, Ca 46%", "motion": "stretches Ca–F"}, {"frequency_cm-1": 276, "symmetry": "Eg", "relative_intensity": null, "raman_active": true, "kinetic_energy": "F 68%, Ca 32%", "motion": "stretches Ca–F"}, {"frequency_cm-1": 280, "symmetry": "Eu (⊥ c)", "relative_intensity": 10, "raman_active": false, "kinetic_energy": "F 78%, Ca 22%", "motion": "stretches Ca–F"}, {"frequency_cm-1": 299, "symmetry": "Eg", "relative_intensity": null, "raman_active": true, "kinetic_energy": "F 81%, Ca 19%", "motion": "stretches Ca–F"}, {"frequency_cm-1": 303, "symmetry": "Eu (⊥ c)", "relative_intensity": 5, "raman_active": false, "kinetic_energy": "F 90%", "motion": "stretches Ca–F"}, {"frequency_cm-1": 316, "symmetry": "A2u (∥ c)", "relative_intensity": 0, "raman_active": false, "kinetic_energy": "F 94%"}, {"frequency_cm-1": 318, "symmetry": "A1g", "relative_intensity": null, "raman_active": true, "kinetic_energy": "F 98%"}, {"frequency_cm-1": 319, "symmetry": "Eg", "relative_intensity": null, "raman_active": true, "kinetic_energy": "F 98%"}, {"frequency_cm-1": 323, "symmetry": "Eu (⊥ c)", "relative_intensity": 0, "raman_active": false, "kinetic_energy": "F 99%", "motion": "stretches Ca–F"}, {"frequency_cm-1": 324, "symmetry": "A1g", "relative_intensity": null, "raman_active": true, "kinetic_energy": "F 95%"}, {"frequency_cm-1": 324, "symmetry": "A2u (∥ c)", "relative_intensity": 0, "raman_active": false, "kinetic_energy": "F 100%"}, {"frequency_cm-1": 330, "symmetry": "A1g", "relative_intensity": null, "raman_active": true, "kinetic_energy": "F 99%"}, {"frequency_cm-1": 331, "symmetry": "Eg", "relative_intensity": null, "raman_active": true, "kinetic_energy": "F 100%"}, {"frequency_cm-1": 372, "symmetry": "A2u (∥ c)", "relative_intensity": 0, "raman_active": false, "kinetic_energy": "F 67%, Ca 18%, Mn 16%"}, {"frequency_cm-1": 394, "symmetry": "A1g", "relative_intensity": null, "raman_active": true, "kinetic_energy": "F 59%, Ca 41%"}, {"frequency_cm-1": 447, "symmetry": "A2u (∥ c)", "relative_intensity": 0, "raman_active": false, "kinetic_energy": "F 55%, Ca 35%", "motion": "stretches Ca–F"}, {"frequency_cm-1": 456, "symmetry": "A1g", "relative_intensity": null, "raman_active": true, "kinetic_energy": "F 53%, Ca 47%", "motion": "stretches Ca–F"}]}, "ground_state": {"method": "r²SCAN+U", "program": "dft", "energy_above_hull_meV_per_atom": 11, "magnetic_order": "antiferromagnetic"}, "notes_on_the_results": {"notes": ["The Born charges, as means over directions and each element's atoms, are 2.36 for Ca, 2.38 for Mn and −1.18 for F."]}, "run_times": {"this_property": ["r²SCAN+U finite-difference Γ-point phonons with their ground state (30 atoms, 36 k-points, spin-polarised): 6.5 min on 16 vCPUs (AMD EPYC).", "r²SCAN+U single point with Berry-phase polarisation, 31 runs (30 atoms, 144 k-points, spin-polarised): 31 s to 3.7 min each on 16 vCPUs, summing to 47 min.", "HSE06 single point (30 atoms, 15 k-points, spin-polarised): 47 s on 16 vCPUs (Intel Xeon).", "HSE06 DFPT permittivity and Born charges with their ground state (30 atoms, 15 k-points, further k-points of its own for the field's response, spin-polarised): 5.0 min on 32 vCPUs (AMD EPYC).", "Together these used 17 vCPU-hours."]}}